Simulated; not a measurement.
{"formula": "Ce2Zn6Ge3", "space_group": "P-62m", "property": "electric field gradients and quadrupole couplings", "method": {"name": "r²SCAN", "program": "dft", "known_error": "In our tests on 74 crystals, none a known magnet or with a U, 83 quadrupole couplings lay typically 10% from the measured ones, but small ones can be far off, and in four salts with nearly degenerate d orbitals Fe's Mössbauer splittings were mostly 1.6 to 3 times too large."}, "notes": ["The gradients are for atoms at rest. Vzz is the tensor's principal value of largest size. A coupling is the size of eQVzz/h, for the isotope's tabulated quadrupole moment Q (Stone, IAEA, INDC(NDS)-0833, 2021). A site's number counts its element's sites in the structure's order.", "Spin–orbit coupling is left out, which can move the gradients at and beside Ce. In our tests it moved some heavy elements' by next to nothing, and Bi's in Bi₂Se₃ by over half.", "The remaining notes are on the crystal's structure and ground state.", "r²SCAN leaves the 4f electron of trivalent Ce at the Fermi level, which can make an insulator a metal. A partly filled 4f shell has several states in r²SCAN, and a calculation can end in one that is up to 0.1 eV per atom above the lowest.", "r²SCAN can give a metal moments that are too large, or that the real one lacks, and can choose the wrong order."], "caution": "Some of these results are doubtful; see the notes after them.", "values": {"sites": {"Ce": {"Vzz_1e21_V_per_m2": null}, "Zn1": {"Vzz_1e21_V_per_m2": -3.01, "asymmetry": 0.14, "Vzz_axis": "at right angles to c", "isotope": "67Zn", "quadrupole_coupling_size_MHz": 8.87, "highest_NQR_line_MHz": 2.65}, "Zn2": {"Vzz_1e21_V_per_m2": -2.79, "asymmetry": 0.06, "Vzz_axis": "at right angles to c", "isotope": "67Zn", "quadrupole_coupling_size_MHz": 8.23, "highest_NQR_line_MHz": 2.47}, "Ge": {"Vzz_1e21_V_per_m2": 4.95, "asymmetry": 0.02, "isotope": "73Ge", "quadrupole_coupling_size_MHz": 23.4, "highest_NQR_line_MHz": 3.91}}}, "structure": {"cell": {"a": 7.628, "c": 4.102}, "sites": [["Ce", "2c", "1/3", "2/3", 0], ["Zn", "3f", 0.1884, 0, 0], ["Zn", "3g", 0.7127, 0, 0.5], ["Ge", "3g", 0.3802, 0, 0.5]], "relaxed_in": "r²SCAN", "starting_structure": "a measured one from the Crystallography Open Database"}, "ground_state": {"method": "r²SCAN", "program": "dft", "energy_above_hull_meV_per_atom": 0, "magnetic_order": "antiferromagnetic", "kind_of_order_is_decided_in_this_method": false}, "notes_on_the_results": {"notes": ["In 10²¹ V/m², Vzz comes out as −2.99 (asymmetry 0.35) at Ce. That isn't given as a value, since the f shell may be partly filled, and this calculation can't be relied on for which of its orbitals are filled.", "At Ge, a coarser mesh of k-points may change the gradient by up to a quarter, or by 0.04 × 10²¹ V/m² where it is small.", "The gradients are those of the magnetic state, whose order, uneven filling of the orbitals or slight distortion can give a site a gradient or an asymmetry that the structure's symmetry forbids. Where it makes a site's atoms differ, the largest is given. Vzz runs from −2.79 to −2.70 at Zn2. An NQR line leaves out the hyperfine field of that order, which would split it.", "The remaining notes are on the crystal's structure and ground state.", "The magnetic order is undecided, since the states that were compared may fill their orbitals differently.", "In its magnetic order, a distortion strains the crystal by up to 0.2%, which is averaged out in the structure that is given."]}, "run_times": {"this_property": ["r²SCAN single point with electric field gradients, 2 runs (22 atoms, spin-polarised): 6.4 min (240 k-points) and 8.0 min (480 k-points) on 16 vCPUs (AMD EPYC)."]}}